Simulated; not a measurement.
{"step": "CH3CHCHN(CH3)CH3* → N(CH3)2* + CH3CHCH*", "face": "NiSi(111)", "about": "Part of a network of reactions for the thermal atomic layer deposition of NiSi on itself. The slab was cut from the crystal at rev-vdW-DF2's lattice (a = 5.156, b = 3.364, c = 5.600 Å), and is 8.2 Å thick, with its lowest 57% of atoms held and Ni and Si outermost. In rev-vdW-DF2 it had the lowest surface energy, by only 1 to 3%, of 39 endings of 9 low-index faces that aren't polar, each in its smallest cell, at chemical potentials midway between those of the film's equilibria with its two neighbouring solids. In rev-vdW-DF2's tests of this slab with Cl, CO and an adatom, a finer k-mesh than the energies' moved an energy of adsorption by up to 0.01 eV (0.8%), a wider cell (where the site was the same) by 0.009 eV (0.7%), and more held layers by 0.03 eV (2.3%), where the percentages are of those energies' mean size.", "method": "Plane-wave PAW DFT in our DFT code. rev-vdW-DF2 made the structures and vibrations, from starts that learned potentials proposed, and r²SCAN+rVV10, optB88-vdW and RPBE are single points on those structures. optB88-vdW is close kin to rev-vdW-DF2, so their agreement shows little, and RPBE has no dispersion, so it binds large fragments too weakly. A star marks what is adsorbed. Each fragment is alone in its cell on a clean face, where a film that grows is crowded and rough. Energies are electronic, with no zero-point energy unless they say so. The slab is Ni42Si48, with its lowest 51 atoms held, in a cell of 1.16 nm² by 25 Å, with a dipole correction. Its k-mesh is 2×2 shifted for structures and 3×3 shifted for energies, which are extrapolated from a Gaussian smearing of 0.2 eV. Each energy had a search for lower electronic states. rev-vdW-DF2's also tested for a magnet, and the other methods have spin only where it found one. Wavenumbers are with the slab held still, so by the reduced mass the stretch of a bond to one of its atoms is too low, by up to about half where that atom is much the lighter. Reactants and products are each at their lowest found, and apart, from runs that aren't among those timed here. Free molecules and solids were relaxed in rev-vdW-DF2 too, in cells and meshes of their own, and each method has one cutoff for them and the slab. Atoms count as bonded within 1.22 times the sum of their covalent radii plus 0.1 Å, and hollows of different stacking aren't told apart.", "search": "The learned potential PET-MAD began 18 scans and 40 guesses with the bonds half made, and refined the lowest, which it also tried at 24 other places. Another learned potential climbed from 32 copies of the lowest tops. DFT tried 1 of the lowest paths, and a lower one may exist. Moves between sites and conformers are taken to be faster than the step. One calculator jumped between all these structures, which is the likely cause of any warning on its trajectory's energy.", "known_errors": ["Against 15 barriers of small molecules on Ru, Rh, Ir and NiAl, derived from measurements (three are those of functionals that match molecular beams, one of them RPBE), the mean absolute error was 0.41 eV (46% of the mean size) in rev-vdW-DF2, 0.50 (55%) in r²SCAN+rVV10, 0.35 (39%) in optB88-vdW and 0.16 (18%) in RPBE. On average rev-vdW-DF2 put the 7 from the gas 0.56 eV (77%) too low, the 5 splittings on the surface 0.29 eV (31%) too low and the 3 recombinations 0.28 eV (22%) too high. In rev-vdW-DF2, 29 differences between them of over 0.2 eV (0.87 on average) were 58% off, and 86% had the right sign. So rev-vdW-DF2 missed our pass mark (0.2 eV and 25%, with differences under 50% off and 85% right in sign). RPBE met it. Trends between faces are barely tested. No measured case had a halogen, a precursor or a large ligand, or was on Mo or a silicide.", "A random 162 steps were searched again on PET-MAD alone, about three times as hard and from another seed. In rev-vdW-DF2 its top was over 0.1 eV lower (about 14% of a typical barrier) in 24, and that much higher in 11. Only 10 of the lower ones were converged saddles that lead to the products, and those were at most 0.5 eV lower.", "As a test of the program alone, VASP made r²SCAN+rVV10 single points on the same structures for 1099 steps of smaller fragments without spin. Its barriers differed from our DFT code's by a mean 0.004 eV (0.6% of their mean size), and by at most 0.03."], "outcome": "The top is a saddle that was converged on DFT's forces, with a negative curvature along its mode. DFT relaxations from its two sides gave the structures before and after it. Those could stop at 0.05 eV/Å, so either may be a shelf and no true minimum.", "top_above_the_reactants_eV": {"rev-vdW-DF2": 0.9, "r²SCAN+rVV10": 0.95, "optB88-vdW": 0.82, "RPBE": 0.81, "range": "0.14 eV, 16% of their mean size (0.13 eV without RPBE)"}, "top_above_the_free_molecule_eV": {"rev-vdW-DF2": -1.15, "r²SCAN+rVV10": -1.43, "optB88-vdW": -1.23, "RPBE": 0.35, "range": "1.78 eV, 171% of their mean size (0.28 eV without RPBE)", "signs": "differ, but only by RPBE's"}, "reaction_energy_eV": {"rev-vdW-DF2": -0.89, "r²SCAN+rVV10": -1.01, "optB88-vdW": -0.95, "RPBE": -1.26, "range": "0.37 eV, 36% of their mean size (0.12 eV without RPBE)", "signs": "agree"}, "rates": {"about": "By transition-state theory, at kT/h over the highest in free energy of the top and the two sides, with no tunnelling, diffusion or count of equivalent paths. Where two fragments meet, a constant is per site, and is to be multiplied by both coverages. The adsorbate's atoms vibrate harmonically on a rigid slab, with imaginary modes and those under 50 cm⁻¹ raised to that, which understates the entropy of what is loosely bound.", "°C": [200, 300, 400], "forward": {"rev-vdW-DF2_zero_point_change_to_the_top_eV": -0.14, "rev-vdW-DF2_prefactor_over_the_top_at_300_°C_per_s": "3.6e+13", "log10_rate_constant_per_s": {"rev-vdW-DF2": [5.3, 6.9, 7.9], "r²SCAN+rVV10": [4.8, 6.4, 7.6], "optB88-vdW": [6.1, 7.5, 8.5], "RPBE": [6.2, 7.6, 8.6], "range": [1.4, 1.2, 1.0], "range_without_RPBE": [1.3, 1.1, 0.9]}}, "backward": {"rev-vdW-DF2_zero_point_change_to_the_top_eV": -0.02, "rev-vdW-DF2_prefactor_over_the_top_at_300_°C_per_s": "5.7e+11", "log10_rate_constant_per_s": {"rev-vdW-DF2": [-7.1, -3.8, -1.5], "r²SCAN+rVV10": [-9.0, -5.3, -2.8], "optB88-vdW": [-6.9, -3.7, -1.4], "RPBE": [-10.1, -6.3, -3.6], "range": [3.2, 2.6, 2.2], "range_without_RPBE": [2.1, 1.6, 1.4]}}, "from_the_gas": {"about": "Of an ideal gas that is trapped at every collision, and then either leaves or takes this step, on 15 sites a nm².", "collisions_per_site_and_s_at_10_Pa": [8800.0, 8000.0, 7300.0], "log10_chance_per_collision": {"rev-vdW-DF2": [0.0, 0.0, 0.0], "r²SCAN+rVV10": [0.0, 0.0, 0.0], "optB88-vdW": [0.0, 0.0, 0.0], "RPBE": [-9.7, -9.0, -8.5], "range": [9.7, 9.0, 8.5], "range_without_RPBE": [0.0, 0.0, 0.0]}}}, "in_rev-vdW-DF2": {"apart": {"CH3CHCHN(CH3)CH3*": "C to 1 Si (×2); N to 1 Si", "N(CH3)2*": "N to 1 Si", "CH3CHCH*": "C to 2 Si; C to 1 Si"}, "along_the_path": {"before": {"eV_against_the_top_on_the_structures_mesh": -0.88, "parting_C7–N9_Å": 1.53, "bonded": "C to 1 Si (×2); N to 1 Si"}, "top": {"eV_against_the_top_on_the_structures_mesh": 0.0, "parting_C7–N9_Å": 2.37, "bonded": "C to 1 Si (×2); N to 1 Si"}, "after": {"eV_against_the_top_on_the_structures_mesh": -0.77, "parting_C7–N9_Å": 3.75, "bonded": "C to 1 Si; C to 1 Ni and 1 Si; N to 1 Si"}}, "at_the_top": {"bonds_to_the_slab_Å": {"C5–Si(s)": [1.94], "C7–Si(s)": [1.86], "N9–Si(s)": [1.82]}, "own_bonds_Å": {"C1–C5": 1.53, "C5–C7": 1.49, "N9–C10": 1.47, "N9–C14": 1.46}, "bader_charge_e": -1.72, "bader_charges_e": {"C1": 0.03, "C5": -0.58, "C7": -0.67, "N9": -1.28, "C10": 0.32, "C14": 0.31}, "work_function_eV": {"clean": 4.92, "with_it": 3.97}, "largest_move_of_a_slab_atom_Å": 0.4, "wavenumbers_cm-1": "235i 94 113 143 167 190 212 223 233 276 282 308 344 415 469 504 612 728 893 909 918 990 1015 1021 1060 1111 1122 1126 1158 1211 1222 1345 1377 1400 1414 1415 1427 1429 1432 1446 2879 2883 2891 2914 2939 2957 2973 2979 2981 2988 3013", "structure_Å": "C1 0.00 0.00 2.35; H2 -0.15 0.36 3.38; H3 -0.99 -0.06 1.87; H4 0.42 -1.02 2.40; C5 0.95 0.94 1.59; H6 1.89 0.93 2.18; C7 0.46 2.35 1.49; H8 0.10 2.83 2.41; N9 2.53 3.47 1.77; C10 2.04 4.72 2.36; H11 1.60 4.50 3.35; H12 2.87 5.44 2.51; H13 1.28 5.17 1.73; C14 3.40 2.76 2.70; H15 4.25 3.39 3.01; H16 3.81 1.85 2.24; H17 2.83 2.48 3.61; Si(s) 1.57 0.44 -0.17; Si(s) -0.12 2.92 -0.19; Si(s) 3.05 3.43 0.03"}}, "notes": ["No barrier was sought between the gas and its adsorbed state."], "run_times": ["a search for a fragment's poses with the learned potential PET-MAD (107 atoms): 654 s on 16 vCPUs (AMD EPYC).", "a search for a step's saddles with the learned potential PET-MAD (107 atoms): 1,018 s on 16 vCPUs (Intel Xeon).", "rev-vdW-DF2 search for a saddle and its ends in our DFT code, with the learned potential PET-MAD choosing the steps (107 atoms): 364 s on 16 vCPUs (AMD EPYC).", "rev-vdW-DF2 relaxation of a slab in our DFT code (90 atoms): 40 s on 16 vCPUs (AMD EPYC).", "rev-vdW-DF2 single point on a slab in our DFT code, with a search for lower electronic states, 3 runs (90 to 107 atoms): 27 to 255 s each on 16 vCPUs (AMD EPYC).", "r²SCAN+rVV10 single point on a slab in our DFT code, with a search for lower electronic states, 2 runs (90 to 107 atoms): 126 to 177 s each on 16 vCPUs (AMD EPYC).", "optB88-vdW single point on a slab in our DFT code, with a search for lower electronic states, 2 runs (90 to 107 atoms): 44 to 50 s each on 16 vCPUs (AMD EPYC).", "RPBE single point on a slab in our DFT code, with a search for lower electronic states, 2 runs (90 to 107 atoms): 29 to 40 s each on 16 vCPUs (AMD EPYC).", "searches for saddles and their ends with a learned potential, and not DFT (107 atoms): 9 s on one shared H100.", "rev-vdW-DF2 force constants of an adsorbate by finite differences in our DFT code, 3 runs (107 atoms): 587 to 2,042 s each on 16 vCPUs (Intel Xeon)."]}